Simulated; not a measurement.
{"formula": "HgGa2Se4", "space_group": "I-4", "property": "an insulator's quasiparticle gap, with spin–orbit coupling", "method": {"name": "G₀W₀ with spin–orbit coupling, starting from the crystal as relaxed in r²SCAN+rVV10", "program": "dft", "run_in": "G₀W₀ with spin–orbit coupling", "as_run": ["G₀W₀ from r²SCAN, by the DFT code, on the structure that r²SCAN+rVV10 relaxed in the DFT code, with the screening's full dependence on frequency and without phonons. Each band edge is then moved as spin–orbit coupling moves it in r²SCAN."], "by_quantity": ["band gap, least direct gap: G₀W₀ from r²SCAN, plus r²SCAN's shift by spin–orbit coupling"], "in_general": "One step of many-body perturbation theory corrects the band edges, usually r²SCAN's. With elements beyond Ni, each then moves as spin–orbit coupling moves it in r²SCAN. Excitons and phonons are left out. On 23 heavy-atom crystals it missed measured gaps by 0.2 eV on average and 0.9 at worst, mostly too wide. Beyond those, CsF's was 0.8 too narrow. Copper's filled d levels make gaps about 1 eV too narrow, probably partly because our basis is incomplete. The DFT code calculates the quasiparticle levels, and r²SCAN's with and without the coupling. Our own scripts extrapolate the first in plane waves and k-points, interpolate them onto the crystal's denser bands, and add the coupling's effect.", "caveats": ["No parameter was fitted to measurement, but r²SCAN is G₀W₀'s usual start here because it came nearest to measured gaps in tests, which may have included this crystal."]}, "notes": ["G₀W₀ from r²SCAN, by the DFT code, on the structure that r²SCAN+rVV10 relaxed in the DFT code, with the screening's full dependence on frequency and without phonons. Each band edge is then moved as spin–orbit coupling moves it in r²SCAN."], "values": {"band_gap_by_G₀W₀_plus_r²SCAN's_shift_by_spin–orbit_coupling_in_eV": 2.0, "least_direct_gap_by_G₀W₀_plus_r²SCAN's_shift_by_spin–orbit_coupling_in_eV": 2.0, "excess_of_the_least_direct_gap_over_the_band_gap_by_G₀W₀_plus_r²SCAN's_shift_by_spin–orbit_coupling_in_eV": 0}, "structure": {"cell": {"a": 5.756, "c": 10.782}, "sites": [["Hg", "2a", 0, 0, 0], ["Ga", "2b", 0, 0, 0.5], ["Ga", "2c", 0, 0.5, 0.25], ["Se", "8g", 0.2227, 0.24, 0.64]], "relaxed_in": "r²SCAN+rVV10", "starting_structure": "a calculated one from the Materials Project"}, "notes_on_the_results": {"notes": ["Band gap in G₀W₀, with spin–orbit coupling: 2.00 eV, direct, at Γ. Without the coupling the band gap is 2.13 eV. The steps and the error that follow are of that gap.", "In r²SCAN without rVV10, G₀W₀'s two edge states lie 1.44 eV apart. With bare exact exchange in place of r²SCAN's exchange and correlation they would lie 7.0 eV apart, so screening takes back 4.8 eV. The quasiparticles' weights Z are 0.77 at the top and 0.79 at the bottom.", "Convergence: 64 k-points, with the screening and the empty bands cut off at 100 eV, give an unconverged 2.08 eV. Extrapolating the mesh, from 32 and 64 points, changes that by +0.02 eV. Extrapolating the basis, by runs with harder PAW files and cutoffs of up to 260 eV on a coarser mesh, and by a remainder that is fitted to higher cutoffs in small cells, changes it by +0.03 eV. The numerical error is about ±0.06 eV, mostly from the basis."], "on_the_method": {"caveats": ["The numerical error is about ±0.06 eV, mostly from the basis."], "uncertainty_of_the_calculation": {"band gap": "0.06 eV"}}}, "run_times": {"this_calculation": ["G₀W₀@r²SCAN quasiparticle energies with their ground state, 5 runs (7 atoms): from 9 s (4 k-points, 461 bands, 100 eV screening cutoff) to 70 s (4 k-points, 1,763 bands, 260 eV screening cutoff) on 4 vCPUs (Intel Xeon), summing to 2.6 min.", "G₀W₀@r²SCAN quasiparticle energies with their ground state (7 atoms, 4×4×4 k-mesh, 461 bands, 100 eV screening cutoff): 49 s on 16 vCPUs (Intel Xeon).", "r²SCAN+rVV10 single point with band energies (7 atoms, 4×4×4 k-mesh, bands at 11 k-points): 9 s on 4 vCPUs (Intel Xeon).", "r²SCAN single point, 2 runs (7 atoms): 8 s (4×4×4 k-mesh) and 13 s (245 k-points) on 4 vCPUs (Intel Xeon).", "r²SCAN single point with band energies, 2 runs (7 atoms, 4×4×4 k-mesh): 7 s (bands at 3 k-points) and 16 s (bands at 62 k-points) on 4 vCPUs (Intel Xeon).", "r²SCAN+SOC single point with band energies (7 atoms, 4×4×4 k-mesh, with a search for the band edges over many further k-points): 8 s on 16 vCPUs (AMD EPYC).", "Together these used 29 vCPU-minutes."]}}